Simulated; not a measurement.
{"property": "hyperfine couplings of a paramagnetic defect, as ESR and ENDOR would see them", "host": "hexagonal La₂O₃", "formula": "La2O3", "defect": "Fe on a site of La", "symbol": "Fe_La", "charge": 2, "spin_S": "7/2", "method": "Every coupling is calculated by DFT, and not measured, in the plane-wave PAW program VASP 6.6.1 (a patched build), with the tensors as in Szász, Hornos, Marsman and Gali (Phys. Rev. B 88, 075202). Each is under its method's name: the screened hybrid HSE06; DD-PBE0, an unscreened hybrid with a share of 1/ε∞ = 0.225 of exact exchange (with ε∞ from r²SCAN in our DFT code); the meta-GGA r²SCAN; or the GGA PBEsol. With less exact exchange a trapped carrier tends to spread further. The cell has 120 sites, on r²SCAN's lattice from our DFT code, with the Γ point alone, a cutoff of 400 eV and the PAW files Fe_pv, La_GW and O. The starting structure and the spin came from an earlier search over sites, shapes and spins, in r²SCAN and HSE06 in our DFT code. HSE06 relaxed it at that spin, aiming at forces under 0.05 eV/Å. Each method was then made self-consistent at that one structure and spin, from HSE06's orbitals. The contact term includes VASP's perturbative term for the core's polarisation at Fe and O, which VASP finds with a GGA's potential in every method. It leaves out the frozen core's polarisation at La. No quadrupole coupling is given for La, as the field gradient there depends too much on the PAW file or on spin–orbit coupling. No zero-field splitting is given, since this method can't give one for spins on heavier atoms or on separate anions. The calculation is scalar-relativistic, with no spin–orbit coupling, and so has no g shift and no orbital term. It has no vibrations either. Nuclear spins, moments and abundances are from EasySpin's table, after Stone (IAEA INDC(NDS)-0658 and 0650).", "lab_check": "For transition-metal guests' own nuclei, the method missed its check against 28 measured couplings: HSE06's median error in a coupling's size was 39%, with 8 within 30%. DD-PBE0's was 39%, r²SCAN's 51% and PBEsol's 48%. Even the 16 d³ and d⁵ ions of V to Fe, which have little orbital moment, were all too small in size in HSE06, by 30 to 57%. The 5 d⁷ and d⁸ ions of Co, Ni and Cu, whose orbital term is left out, were all too large, by 15 to 216%. For nuclei other than transition-metal guests' own, the method passed its check against 73 measured couplings of 45 centres: HSE06's median error in a coupling's size was 7%, with 65 within 30%. DD-PBE0's was 7%, r²SCAN's 10% and PBEsol's 19%. HSE06's median error in 16 measured quadrupole couplings' sizes was 8%, and 58 of 71 centres had the point group of their source's model. Signs weren't checked, and many of the measured values were read from abstracts or from others' tables. Another 8 measured centres have no finished calculation.", "known_error": "In tests in HSE06 on a few centres, the largest coupling of the atom with the most spin changed by up to 7% in a cell twice as large (5 centres, in SiC, AlN, Si₃N₄ and HfO₂), by up to 3% with a higher cutoff and finer grids (9 centres), and by under 1% when relaxed further (10). In the first two of those tests, weaker couplings changed by up to 11% and 6%. All of those were at the Γ point. For five more centres in smaller cells of InGaZnO₄, In₂O₃ and ZnO, three of them at a mean-value point, the higher cutoff and finer grids changed none by over 4%. In narrower gaps the spin reaches further, and the errors are larger: for Se⁺ in Si, in PBEsol, 512 sites on a mesh changed the nearest Si's coupling by about 20%, and a weaker one by over a factor of two. Each PAW file was tested on a few small radicals or free ions, against all-electron X2C in PySCF in the same functional, with the coupling's operator by our own code. Each isotope below has VASP's error in a for the worst test with s-like spin, and for the worst with pure p or d spin, whose a comes from polarisation alone, where there was such a test. Those errors are percentages of the all-electron HSE06 value, and a positive one lies on the side away from zero. With p or d spin, much of r²SCAN's and PBEsol's difference from HSE06 in a is this error in the core's treatment, so b and the atoms' spins compare the functionals more fairly. The field gradients weren't tested in that way. Quadrupole couplings of B, Zn, Ga, Ge and In may be somewhat off. Searching 47 defects again, with three times the random moves, found a state that was over 0.1 eV lower at 5 of their 154 stable charges (3%), all in oxides.", "definitions": "Couplings are for H = S·A·I, with the state's whole spin S, and include the sign of the isotope's magnetic moment. The isotropic part a is the contact term. The axial part b is half of the dipolar principal value of largest size, so an axial tensor has a + 2b along its axis and a − b across it. At g = 2, 28.0 MHz splits a line by 1 mT. Vzz is the electric field gradient's principal value of largest size, and η is |Vxx − Vyy|/|Vzz|. In the methods other than HSE06, b and Vzz are from the principal values whose axes lie nearest to HSE06's. An atom's spin is the net spin, in electrons, of all the space that is nearer to it than to any other atom, so a vacancy's is shared among its neighbours. The parts by angular momentum are those within its PAW sphere, which misses much of a diffuse orbital and can take in some of a neighbour's. Places are in Å from the defect's middle. They and the axes are in the Cartesian frame of the primitive cell below. A small v is a vacancy.", "notes": ["Another state, with S = 5/2, was relaxed too, and in HSE06 lies 0.25 eV above this one.", "In PBEsol a level is partly filled, or a filled one lies above an empty one, so there the state isn't a gapped ground state at this spin.", "Spin lies in the d shell of Fe. Except in high-spin d⁵ and octahedral d³, the missing orbital term can change its couplings by up to a factor of three, or even their sign."], "structure_in_HSE06": {"in_words": "One Fe lies 0.55 Å from a 7-fold site of La, with 4 O at 1.91 Å. Of the host's other atoms, these have drawn together: La–O from 3.68 to 2.85 Å. Of the host's other atoms, these have drawn apart: La–O from 2.45 to 3.61 Å.", "atoms_as_element_x_y_z_spin": ["Fe 0.00 0.00 0.00 4.19", "O 0.18 0.10 -1.90 0.19", "O -1.65 0.97 0.00 0.19", "O 0.02 -1.91 0.00 0.19", "O 1.54 0.89 0.72 0.43", "O -0.02 2.45 2.18 0.82", "O 2.11 -1.25 2.18 0.82", "O -2.20 -1.27 2.24 0.00", "La -1.91 1.13 -2.59 0.00", "La 0.03 -2.21 -2.60 0.00", "La 2.05 1.20 -2.85 0.00"]}, "spin_on_all_atoms_by_element": {"HSE06": {"Fe": 4.19, "La": 0.01, "O": 2.79}, "DD-PBE0": {"Fe": 4.17, "La": 0.02, "O": 2.81}, "r²SCAN": {"Fe": 4.07, "La": 0.03, "O": 2.9}, "PBEsol": {"Fe": 3.93, "La": 0.07, "O": 3.0}}, "isotopes": {"⁵⁷Fe": {"I": "1/2", "γ/2π_MHz/T": 1.379, "natural_abundance_percent": 2.119, "tests_on_radicals": {"with pure d spin": {"all_electron_a_in_HSE06_MHz": -40.0, "VASP's_error_percent": {"HSE06": -3, "r²SCAN": 23, "PBEsol": 2}}}}, "¹⁷O": {"I": "5/2", "γ/2π_MHz/T": -5.774, "Q_barn": -0.0256, "natural_abundance_percent": 0.038, "tests_on_radicals": {"with s-like spin": {"all_electron_a_in_HSE06_MHz": -275, "VASP's_error_percent": {"HSE06": 3, "r²SCAN": 15, "PBEsol": 6}}, "with pure p spin": {"all_electron_a_in_HSE06_MHz": -58.8, "VASP's_error_percent": {"HSE06": 5, "r²SCAN": 69, "PBEsol": 19}}, "VASP's_error_in_b_in_HSE06_percent": 2}}, "¹³⁹La": {"I": "7/2", "γ/2π_MHz/T": 6.061, "Q_barn": 0.2, "natural_abundance_percent": 99.91, "tests_on_radicals": {"with pure d spin": "none", "with s-like spin": {"all_electron_a_in_HSE06_MHz": 2920, "VASP's_error_percent": {"HSE06": -8, "r²SCAN": -11, "PBEsol": -17}}, "VASP's_error_in_b_in_HSE06_percent": -2}}}, "about_the_shells": "No symmetry was imposed on the runs. The approximate point group has those of the crystal's operations that keep the nearby atoms within 0.07 Å (0.2 Å in a flexible network, if its bonds match), and the main spins and their couplings within 15%, in HSE06 or on a mesh if one was run. Spins and tensors are averaged over it, since the supercell and its k-point often have less symmetry than the defect. Where they split like nuclei by more than that, the group found is too low. A shell is the nuclei of one element that lie about as far from the defect's middle and whose principal values match within about 5% of the largest, by symmetry or by chance. Its values are their mean, and its place, neighbours and axis are those of one of them. Only the defect's own atoms, those with the most spin and the most strongly coupled are given, and none that lies nearly as close to the defect's image in the next cell. The values are for one frozen structure, whose spin can be gathered on fewer atoms than ESR finds. A real centre that hops or tunnels between like distortions shows their average, and one on another of the host's sites may differ.", "approximate_point_group": "Cs", "shells": [{"nucleus": "⁵⁷Fe", "count": 1, "role": "the defect's own and the one with the most spin in HSE06", "place_Å": "0.00 0.00 0.00", "neighbours": "4 O at 1.91 Å", "spin_on_each_atom": {"HSE06": 4.194, "DD-PBE0": 4.172, "r²SCAN": 4.073, "PBEsol": 3.926}, "spin_in_its_sphere_in_HSE06": {"s": 0.015, "p": 0.055, "d": 4.052}, "isotropic_a_MHz": {"HSE06": -12.8, "DD-PBE0": -12.6, "r²SCAN": -9.56, "PBEsol": -9.32}, "core's_part_of_a_in_HSE06_MHz": -20.2, "axial_b_MHz": {"HSE06": -0.02, "DD-PBE0": -0.03, "r²SCAN": -0.04, "PBEsol": -0.06}, "principal_values_in_HSE06_MHz": [-12.8, -12.8, -12.7]}, {"nucleus": "¹⁷O", "count": 2, "place_Å": "2.11 -1.25 2.18", "from_the_nearest_atom_with_the_most_spin_Å": 3.28, "neighbours": "5 La at 2.64 to 2.78 Å and 3 O at 2.66 to 3.02 Å", "spin_on_each_atom": {"HSE06": 0.822, "DD-PBE0": 0.812, "r²SCAN": 0.749, "PBEsol": 0.606}, "spin_in_its_sphere_in_HSE06": {"s": 0.012, "p": 0.66}, "isotropic_a_MHz": {"HSE06": -6.57, "DD-PBE0": -6.3, "r²SCAN": -12.7, "PBEsol": -3.75}, "core's_part_of_a_in_HSE06_MHz": 14.9, "axial_b_MHz": {"HSE06": -17.3, "DD-PBE0": -17.1, "r²SCAN": -16.0, "PBEsol": -12.5}, "principal_values_in_HSE06_MHz": [-41.1, 10.8, 10.6], "axis_of_b_in_HSE06": "0.38 -0.63 0.68", "quadrupole_coupling_eQVzz/h_MHz": {"HSE06": -14.5, "DD-PBE0": -14.4, "r²SCAN": -13.1, "PBEsol": -9.84}, "η_in_HSE06": 0.02}, {"nucleus": "¹⁷O", "count": 1, "place_Å": "1.54 0.89 0.72", "from_the_nearest_atom_with_the_most_spin_Å": 1.91, "neighbours": "1 Fe at 1.91 Å and 3 La at 2.61 to 2.85 Å", "spin_on_each_atom": {"HSE06": 0.432, "DD-PBE0": 0.446, "r²SCAN": 0.505, "PBEsol": 0.578}, "spin_in_its_sphere_in_HSE06": {"s": 0.013, "p": 0.368}, "isotropic_a_MHz": {"HSE06": -13.0, "DD-PBE0": -12.6, "r²SCAN": -16.2, "PBEsol": -9.14}, "core's_part_of_a_in_HSE06_MHz": 8.79, "axial_b_MHz": {"HSE06": 2.13, "DD-PBE0": 2.22, "r²SCAN": 2.55, "PBEsol": 3.01}, "principal_values_in_HSE06_MHz": [-16.7, -13.4, -8.7], "axis_of_b_in_HSE06": "0.78 0.45 0.42", "quadrupole_coupling_eQVzz/h_MHz": {"HSE06": 0.33, "DD-PBE0": 0.4, "r²SCAN": 0.69, "PBEsol": 0.92}, "η_in_HSE06": 0.07}, {"nucleus": "¹⁷O", "count": 1, "place_Å": "0.18 0.10 -1.90", "from_the_nearest_atom_with_the_most_spin_Å": 1.91, "neighbours": "1 Fe at 1.91 Å and 3 La at 2.36 to 2.43 Å", "spin_on_each_atom": {"HSE06": 0.19, "DD-PBE0": 0.194, "r²SCAN": 0.213, "PBEsol": 0.239}, "spin_in_its_sphere_in_HSE06": {"s": 0.008, "p": 0.156}, "isotropic_a_MHz": {"HSE06": -8.68, "DD-PBE0": -8.56, "r²SCAN": -10.3, "PBEsol": -7.43}, "core's_part_of_a_in_HSE06_MHz": 3.78, "axial_b_MHz": {"HSE06": -1.91, "DD-PBE0": -1.91, "r²SCAN": -1.9, "PBEsol": -1.58}, "principal_values_in_HSE06_MHz": [-12.5, -6.95, -6.58], "axis_of_b_in_HSE06": "-0.07 -0.04 1.00", "quadrupole_coupling_eQVzz/h_MHz": {"HSE06": -1.95, "DD-PBE0": -1.97, "r²SCAN": -1.96, "PBEsol": -1.9}, "η_in_HSE06": 0.05}, {"nucleus": "¹⁷O", "count": 2, "place_Å": "0.02 -1.91 0.00", "from_the_nearest_atom_with_the_most_spin_Å": 1.91, "neighbours": "1 Fe at 1.91 Å and 3 La at 2.48 to 2.62 Å", "spin_on_each_atom": {"HSE06": 0.19, "DD-PBE0": 0.195, "r²SCAN": 0.218, "PBEsol": 0.248}, "spin_in_its_sphere_in_HSE06": {"s": 0.007, "p": 0.152}, "isotropic_a_MHz": {"HSE06": -7.1, "DD-PBE0": -6.93, "r²SCAN": -8.73, "PBEsol": -5.51}, "core's_part_of_a_in_HSE06_MHz": 3.71, "axial_b_MHz": {"HSE06": -0.95, "DD-PBE0": -0.95, "r²SCAN": -0.96, "PBEsol": -0.83}, "principal_values_in_HSE06_MHz": [-9.0, -6.45, -5.85], "axis_of_b_in_HSE06": "0.05 1.00 -0.03", "quadrupole_coupling_eQVzz/h_MHz": {"HSE06": -1.76, "DD-PBE0": -1.77, "r²SCAN": -1.76, "PBEsol": -1.76}, "η_in_HSE06": 0.46}, {"nucleus": "¹³⁹La", "count": 2, "place_Å": "0.06 4.64 3.59", "from_the_nearest_atom_with_the_most_spin_Å": 5.87, "neighbours": "7 O at 2.33 to 2.71 Å", "spin_on_each_atom": {"HSE06": 0.011, "DD-PBE0": 0.012, "r²SCAN": 0.011, "PBEsol": 0.011}, "spin_in_its_sphere_in_HSE06": {"s": 0.001, "p": 0.009, "d": -0.002, "f": 0.003}, "isotropic_a_MHz": {"HSE06": 1.38, "DD-PBE0": 1.06, "r²SCAN": 2.17, "PBEsol": -1.61}, "axial_b_MHz": {"HSE06": 3.67, "DD-PBE0": 3.68, "r²SCAN": 3.87, "PBEsol": 3.56}, "principal_values_in_HSE06_MHz": [8.72, -2.3, -2.28], "axis_of_b_in_HSE06": "0.01 0.84 0.54"}, {"nucleus": "¹³⁹La", "count": 2, "place_Å": "0.03 -2.21 -2.60", "from_the_nearest_atom_with_the_most_spin_Å": 3.41, "neighbours": "7 O at 2.34 to 2.72 Å", "spin_on_each_atom": {"HSE06": 0.0, "DD-PBE0": 0.0, "r²SCAN": 0.002, "PBEsol": 0.006}, "spin_in_its_sphere_in_HSE06": {"p": 0.001, "d": -0.001}, "isotropic_a_MHz": {"HSE06": 4.03, "DD-PBE0": 4.24, "r²SCAN": 4.67, "PBEsol": 5.88}, "axial_b_MHz": {"HSE06": 0.54, "DD-PBE0": 0.56, "r²SCAN": 0.64, "PBEsol": 0.88}, "principal_values_in_HSE06_MHz": [5.12, 3.55, 3.42], "axis_of_b_in_HSE06": "0.08 0.69 0.72"}, {"nucleus": "¹³⁹La", "count": 1, "place_Å": "1.98 1.13 3.52", "from_the_nearest_atom_with_the_most_spin_Å": 4.2, "neighbours": "8 O at 2.35 to 2.85 Å", "spin_on_each_atom": {"HSE06": -0.01, "DD-PBE0": -0.01, "r²SCAN": -0.01, "PBEsol": -0.007}, "spin_in_its_sphere_in_HSE06": {"p": -0.001, "d": -0.004, "f": -0.001}, "isotropic_a_MHz": {"HSE06": -3.47, "DD-PBE0": -3.35, "r²SCAN": -3.51, "PBEsol": -2.51}, "axial_b_MHz": {"HSE06": -0.11, "DD-PBE0": -0.11, "r²SCAN": -0.1, "PBEsol": -0.04}, "principal_values_in_HSE06_MHz": [-3.69, -3.45, -3.25]}], "agreement_between_methods": {"about": "Each is against HSE06. The overlap is 1 − Σ|s − s′|/Σ(|s| + |s′|) over all atoms, and is 1 where their spins are the same. The counts and the mean are over the shells above that have a principal value of 5 MHz or more in HSE06, and the mean is of the changes' sizes, in the principal value whose axis lies nearest to that of HSE06's largest. DD-PBE0 has nearly HSE06's share of exact exchange in this host, so their agreement is little test.", "DD-PBE0": {"overlap_of_the_atoms'_spins": 0.99, "shells_with_the_same_sign_of_a": "7 of 7", "same_strongest_shell": true, "mean_change_in_the_largest_principal_value_percent": 2}, "r²SCAN": {"overlap_of_the_atoms'_spins": 0.96, "shells_with_the_same_sign_of_a": "7 of 7", "same_strongest_shell": true, "mean_change_in_the_largest_principal_value_percent": 17}, "PBEsol": {"overlap_of_the_atoms'_spins": 0.9, "shells_with_the_same_sign_of_a": "6 of 7", "same_strongest_shell": true, "mean_change_in_the_largest_principal_value_percent": 28}}, "host_crystal": {"space_group": "P-3m1", "primitive_cell_Å": ["3.9352 0.0000 0.0000", "-1.9676 3.4080 0.0000", "0.0000 0.0000 6.1270"], "supercell_matrix": [[2, 4, 0], [2, -2, 0], [-1, -2, -2]], "nearest_image_Å": 13.6}, "run_times": ["a rough start in PBEsol or PBEsol+U, an HSE06 relaxation, and the couplings in HSE06 and then in the three other methods, in VASP (120 atoms): 11,556 s on 16 vCPUs (Intel Xeon).", "a rough start in PBEsol or PBEsol+U and an HSE06 relaxation of the other state, in VASP (120 atoms): 34,378 s on 16 vCPUs (AMD EPYC)."]}